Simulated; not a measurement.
{"material": "LaC₂ on InGaAs₂(001)", "family": "metallic compounds on III–V and II–VI semiconductors", "design": {"semiconductor": "InGaAs2", "face": "(001)", "contact": "LaC2"}, "name": "LaC₂ on InGaAs₂(001)", "semiconductor": "InGaAs2", "semiconductor_face": "(001)", "contact": "LaC2", "contact_structure": "relaxed from COD 4124622", "contact_space_group": "I4/mmm", "spin": "none, so any magnetic order is left out", "terminating_element": null, "segregated_element": null, "method": "Periodic cells of alternating semiconductor and contact, each with two interfaces and its own orientation of the contact, which takes the strain. The learned potential PET-MAD chose each cell's endings and arrangement. Our DFT code then relaxed all but the semiconductor's middle in r²SCAN (PAW, 480 eV). A barrier joins r²SCAN's Fermi level to the bulk's HSE06 band edges through the electrostatic potential in that middle, with spin–orbit coupling in the valence edge. It and the interface energy are means of the cell's two interfaces. The interface energy is against the bulk semiconductor and the strained contact, whose strain energy is the learned potential's, at the chemical potentials given, which are in the middle of any range that is left free, and against the pure element for any added atoms. That with no reservoir has each cell at the potentials that favour it least, of those that the two crystals allow with the difference between the two mixed elements held as given. A relaxation has settled once its forces are under 0.12 eV/Å and the next step promises under 0.03 eV, or once they are under 0.35 eV/Å and two steps have gained under 0.03 eV.", "check_against_measurements": {"summary": "This method failed its comparison with measurements on such contacts. Against 47 published barriers of cleanly laid contacts on III–V crystals, nearly all pure metals and two on an antimony-covered face, it was 0.30 eV off (root mean square), and 0.19 eV too low on average. The difference between two contacts on one crystal was 0.22 eV off, which is worse than the 0.17 eV of predicting none, though the difference between two semiconductors under one metal did beat that. These compounds, the ordered alloys and interface energies are unchecked. So these values are this method's, and aren't known to be a real contact's.", "properties": {}}, "notes": ["arsenic's chemical potential is against its layers as r²SCAN relaxed them, which lie much further apart than in grey arsenic", "every interface is clean and at 0 K; the search lets the outer 3 to 4 Å of each crystal mix, which for a reactive metal can take up most or all of the contact, as that may be only 11 Å thick", "the search is short and can miss the lowest arrangement, and the barriers have no image lowering or band bending", "the k-mesh is shifted to leave out the zone's centre, so states at a band's very edge aren't sampled; a negative barrier means that the Fermi level lies in the band, and its size is rough", "VASP supplied the band edges' small steps from the k-mesh to the true extrema, and the spin–orbit shift", "the two mixed elements' chemical potentials differ as the energies of formation of InAs and GaAs do, or as nearly as the contact allows", "InGaAs₂ is an ordered crystal, which stands for the alloy with equal parts"], "caution": "Some of these results are doubtful; see the notes after them.", "electron_barrier_eV": -0.59, "hole_barrier_eV": 1.11, "hse06_band_gap_eV": 0.52, "interface_energy_J_per_m2": -0.31, "interface_energy_with_no_reservoir_J_per_m2": 0.25, "values_are": "means over the cells", "cells_without_a_result": 0, "barrier_standard_error_eV": 0.14, "barrier_standard_error_is": "from the 0.14 eV by which such a contact's cells usually scatter", "chemical_potentials_against_the_elements_eV": {"In": -0.36, "Ga": -0.49, "As": -0.36, "La": -0.6, "C": -0.3}, "cells": [{"contact_face": "(001)", "contact_strains_percent": [5.1, 5.1], "area_angstrom2": 69.0, "formula": "C29As36Ga16In16La20", "electron_barrier_eV": -0.59, "hole_barrier_eV": 1.11, "interface_energy_J_per_m2": -0.31, "k_mesh": [4, 4, 1], "largest_force_eV_per_angstrom": 0.052, "relaxation_settled": true, "thickest_mixed_layer_angstrom": 0.0, "contact_atoms": 49, "contact_atoms_over_3.6_angstrom_from_the_semiconductors": 36, "structure_from_the_learned_potential": {"lattice_angstrom": [[8.308, 0.0, 0.0], [0.0, 8.308, 0.0], [0.003, 0.044, 39.195]], "species": ["La", "La", "La", "La", "C", "C", "C", "C", "C", "C", "La", "La", "La", "La", "As", "As", "As", "As", "In", "In", "In", "In", "As", "As", "As", "As", "Ga", "Ga", "Ga", "Ga", "As", "As", "As", "As", "In", "In", "In", "In", "As", "As", "As", "As", "Ga", "Ga", "Ga", "Ga", "As", "As", "As", "As", "In", "In", "In", "In", "As", "As", "As", "As", "Ga", "Ga", "Ga", "Ga", "As", "As", "As", "As", "In", "In", "In", "In", "As", "As", "As", "As", "Ga", "Ga", "Ga", "Ga", "As", "As", "As", "As", "La", "La", "La", "La", "C", "C", "C", "C", "C", "C", "C", "La", "La", "La", "La", "C", "C", "C", "C", "C", "C", "C", "C", "La", "La", "La", "La", "C", "C", "C", "C", "C", "C", "C", "C"], "cartesian_positions_angstrom": [[2.088, 0.009, -16.394], [6.243, 0.009, -16.368], [2.087, 4.162, -16.154], [6.241, 4.162, -16.163], [4.166, 1.999, -15.666], [8.306, 1.999, -15.665], [8.306, 6.328, -15.66], [4.166, 6.328, -15.66], [2.079, 4.162, -13.664], [6.232, 4.162, -13.667], [0.013, 2.34, -13.153], [4.167, 2.34, -13.153], [8.318, 5.981, -13.149], [4.163, 5.981, -13.149], [2.084, 0.009, -12.348], [6.238, 0.009, -12.371], [2.097, 4.16, -11.696], [6.251, 4.16, -11.7], [2.082, 1.824, -10.251], [6.239, 6.508, -10.262], [6.236, 1.821, -10.259], [2.085, 6.504, -10.254], [4.164, 6.302, -8.688], [4.161, 2.017, -8.685], [8.311, 2.018, -8.686], [8.314, 6.302, -8.688], [0.003, 0.004, -7.233], [8.312, 4.161, -7.336], [4.158, 0.004, -7.233], [4.16, 4.161, -7.336], [6.235, 8.308, -5.913], [6.236, 4.155, -5.979], [2.081, -0.0, -5.914], [2.082, 4.155, -5.98], [6.231, 6.231, -4.323], [6.231, 2.077, -4.323], [2.077, 6.231, -4.323], [2.077, 2.077, -4.323], [0.0, 6.231, -2.726], [8.308, 2.077, -2.726], [4.154, 6.231, -2.726], [4.154, 2.077, -2.726], [0.0, 0.0, -1.363], [8.308, 4.154, -1.363], [4.154, 0.0, -1.363], [4.154, 4.154, -1.363], [6.231, 8.308, 0.0], [6.231, 4.154, 0.0], [2.077, 0.0, 0.0], [2.077, 4.154, 0.0], [6.231, 6.231, 1.597], [6.231, 2.077, 1.597], [2.077, 6.231, 1.597], [2.077, 2.077, 1.597], [0.0, 6.231, 3.195], [8.308, 2.077, 3.195], [4.154, 6.231, 3.195], [4.154, 2.077, 3.195], [0.0, 0.0, 4.557], [8.308, 4.154, 4.557], [4.154, 0.0, 4.557], [4.154, 4.154, 4.557], [6.231, 8.307, 5.946], [6.231, 4.143, 5.98], [2.077, -0.003, 5.928], [2.077, 4.147, 5.932], [2.073, 6.229, 7.489], [2.073, 2.07, 7.497], [6.226, 6.246, 7.537], [6.228, 2.049, 7.557], [0.022, 6.257, 9.138], [4.124, 6.261, 9.139], [4.118, 2.034, 9.154], [0.029, 2.031, 9.154], [4.094, 4.153, 10.41], [0.045, 4.151, 10.411], [0.133, 8.282, 10.571], [4.005, 8.286, 10.572], [6.223, 3.936, 11.826], [6.223, 8.067, 11.893], [2.07, 3.898, 11.911], [2.07, 8.175, 12.292], [8.154, 2.024, 13.25], [8.214, 5.959, 13.254], [4.224, 5.954, 13.254], [4.298, 2.026, 13.25], [6.225, 4.167, 13.776], [6.233, 0.099, 13.791], [2.076, 4.247, 13.802], [8.322, 6.213, 15.783], [4.118, 6.215, 15.782], [0.045, 1.979, 15.78], [4.09, 1.976, 15.78], [2.079, 4.155, 16.231], [6.232, -0.0, 16.235], [6.233, 4.144, 16.254], [2.079, -0.021, 16.517], [0.04, 2.06, 17.052], [0.028, 6.28, 17.056], [4.107, 2.057, 17.052], [4.121, 6.278, 17.056], [6.228, 4.176, 19.011], [6.228, 0.031, 18.991], [2.075, 4.181, 19.029], [2.075, 0.023, 19.004], [4.136, 6.322, 19.657], [4.133, 2.065, 19.653], [0.038, 6.322, 19.657], [0.038, 2.066, 19.654], [6.232, 4.204, 20.285], [6.235, 0.048, 20.274], [2.079, 4.204, 20.304], [2.081, 0.047, 20.306], [4.171, 6.358, 22.252], [4.167, 2.05, 22.247], [-0.003, 6.357, 22.253], [-0.004, 2.051, 22.248]]}, "structure_relaxed_in_r2scan": {"lattice_angstrom": [[8.308, 0.0, 0.0], [0.0, 8.308, 0.0], [-0.004, 0.022, 39.255]], "species": ["La", "La", "La", "La", "C", "C", "C", "C", "C", "C", "La", "La", "La", "La", "As", "As", "As", "As", "In", "In", "In", "In", "As", "As", "As", "As", "Ga", "Ga", "Ga", "Ga", "As", "As", "As", "As", "In", "In", "In", "In", "As", "As", "As", "As", "Ga", "Ga", "Ga", "Ga", "As", "As", "As", "As", "In", "In", "In", "In", "As", "As", "As", "As", "Ga", "Ga", "Ga", "Ga", "As", "As", "As", "As", "In", "In", "In", "In", "As", "As", "As", "As", "Ga", "Ga", "Ga", "Ga", "As", "As", "As", "As", "La", "La", "La", "La", "C", "C", "C", "C", "C", "C", "C", "La", "La", "La", "La", "C", "C", "C", "C", "C", "C", "C", "C", "La", "La", "La", "La", "C", "C", "C", "C", "C", "C", "C", "C"], "cartesian_positions_angstrom": [[2.09, -0.002, -16.44], [6.244, -0.002, -16.455], [2.088, 4.148, -16.239], [6.242, 4.16, -16.218], [4.175, 1.995, -15.707], [8.316, 1.993, -15.707], [8.306, 6.308, -15.698], [4.186, 6.306, -15.698], [2.068, 4.164, -13.657], [6.225, 4.136, -13.667], [0.032, 2.349, -13.236], [4.181, 2.349, -13.236], [8.34, 5.956, -13.227], [4.182, 5.956, -13.228], [2.096, -0.002, -12.241], [6.25, -0.003, -12.248], [2.142, 4.154, -11.691], [6.293, 4.149, -11.7], [2.072, 1.839, -10.282], [6.227, 6.473, -10.284], [6.226, 1.831, -10.284], [2.071, 6.465, -10.28], [4.151, 6.288, -8.676], [4.15, 2.019, -8.676], [8.303, 2.018, -8.676], [8.302, 6.288, -8.675], [-0.003, -0.0, -7.249], [8.307, 4.153, -7.35], [4.152, -0.0, -7.25], [4.153, 4.153, -7.35], [6.229, 8.308, -5.899], [6.23, 4.154, -5.96], [2.075, -0.0, -5.9], [2.076, 4.154, -5.96], [6.231, 6.231, -4.323], [6.231, 2.077, -4.323], [2.077, 6.231, -4.323], [2.077, 2.077, -4.323], [0.0, 6.231, -2.726], [8.308, 2.077, -2.726], [4.154, 6.231, -2.726], [4.154, 2.077, -2.726], [0.0, 0.0, -1.363], [8.308, 4.154, -1.363], [4.154, 0.0, -1.363], [4.154, 4.154, -1.363], [6.231, 8.308, 0.0], [6.231, 4.154, 0.0], [2.077, 0.0, 0.0], [2.077, 4.154, 0.0], [6.231, 6.231, 1.597], [6.231, 2.077, 1.597], [2.077, 6.231, 1.597], [2.077, 2.077, 1.597], [0.0, 6.231, 3.195], [8.308, 2.077, 3.195], [4.154, 6.231, 3.195], [4.154, 2.077, 3.195], [0.0, 0.0, 4.557], [8.308, 4.154, 4.557], [4.154, 0.0, 4.557], [4.154, 4.154, 4.557], [6.231, 8.323, 5.924], [6.231, 4.143, 5.954], [2.077, 0.004, 5.911], [2.077, 4.156, 5.915], [2.077, 6.236, 7.509], [2.077, 2.077, 7.514], [6.231, 6.253, 7.53], [6.231, 2.057, 7.58], [0.013, 6.271, 9.123], [4.14, 6.272, 9.123], [4.119, 2.06, 9.158], [0.034, 2.06, 9.158], [4.098, 4.176, 10.46], [0.055, 4.176, 10.46], [0.116, 8.285, 10.586], [4.036, 8.285, 10.586], [6.23, 3.781, 11.853], [6.231, 7.906, 11.923], [2.077, 3.749, 11.959], [2.076, 8.079, 12.196], [8.153, 1.898, 13.323], [8.232, 5.851, 13.33], [4.228, 5.851, 13.33], [4.308, 1.897, 13.325], [6.23, 4.097, 13.783], [6.232, 0.145, 13.77], [2.077, 4.297, 13.792], [8.307, 6.164, 15.828], [4.154, 6.166, 15.827], [0.091, 1.905, 15.82], [4.062, 1.903, 15.82], [2.079, 4.116, 16.317], [6.232, -0.032, 16.307], [6.232, 4.095, 16.347], [2.08, -0.051, 16.563], [0.014, 2.058, 17.09], [0.028, 6.198, 17.108], [4.145, 2.056, 17.09], [4.131, 6.198, 17.108], [6.236, 4.162, 19.052], [6.237, -0.011, 18.992], [2.081, 4.144, 19.048], [2.082, 0.025, 19.032], [4.135, 6.292, 19.706], [4.155, 2.073, 19.694], [0.029, 6.292, 19.706], [0.011, 2.073, 19.695], [6.238, 4.191, 20.333], [6.237, -0.0, 20.287], [2.083, 4.156, 20.333], [2.083, 0.035, 20.336], [4.147, 6.294, 22.267], [4.171, 2.068, 22.258], [0.019, 6.293, 22.268], [-0.005, 2.069, 22.259]]}}], "notes_on_the_results": {"notes": ["in cell 1 the two interfaces together are rich in the semiconductor's anions, as the search could choose among a face's endings and add atoms; a real contact with fewer to draw on could have another barrier", "at electron barriers under 0.17 eV the Fermi level is inside r²SCAN's own conduction band, whose electrons may hold the barrier up", "a negative interface energy may mean that the two crystals gain by reacting, or may come from where a free chemical potential was put in its range. The barrier is that of the arrangements found, and another search could give a different one", "the search could add or remove atoms at the chemical potentials given, as if from a reservoir, and the interface energy includes what that gained; had the two crystals been their only source, with pure elements left over or the alloy's proportions shifted, the same cells would give 0.25 J/m², or less if those elements reacted in turn", "along (001) this ordered alloy is a stack of pure planes, and the search tried only three of each face's four endings, so which parent compound's layer meets the contact, and a surplus of up to a plane, may come from that limit or from only a slight preference", "the calculated gap is 0.2 to 0.4 eV narrower than the measured one"]}, "run_times": ["structure search with the learned potential PET-MAD, 3 runs (117 to 145 atoms): 681 to 834 s each on 16 vCPUs (AMD EPYC).", "r²SCAN relaxation in our DFT code (117 atoms): 234 s on 16 vCPUs (AMD EPYC).", "r²SCAN single point in our DFT code (117 atoms): 525 s on 16 vCPUs (AMD EPYC)."]}